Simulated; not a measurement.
{"formula": "Cs3Bi", "space_group": "Fm-3m", "property": "refractive index and optical absorption", "method": {"name": "r²SCAN+rVV10 by independent particles, moved to HSE06's gap, without excitons, local fields, phonons or spin–orbit coupling", "program": "dft", "known_error": "In our tests on 54 crystals with direct gaps over 1.2 eV, it missed the refractive index measured below the gap by 3% on average, while Abbe numbers were about a quarter too high, and absorption near the edge was often only half the measured."}, "notes": ["The onsets share the error of HSE06's gap. In our tests on 56 compounds of Tl, Pb or Bi, HSE06 without spin–orbit coupling missed the measured gap by 0.5 eV on average, and was usually too wide.", "The remaining notes are on the crystal's structure and ground state.", "Without spin–orbit coupling, the gap in r²SCAN+rVV10 of a compound of Pb, Bi or Po can be far wider than the real one, as it is in PbTe and Bi₂Te₃.", "With spin–orbit coupling a gap in r²SCAN+rVV10 is usually too narrow, so it needn't be nearer the real one than the gap without."], "caution": "Some of these results are doubtful; see the notes after them.", "values": {"refractive_index_at_long_wavelengths": 2.82, "electronic_permittivity": 7.93, "refractive_index_at_589_nm": 3.5, "abbe_number": null, "onset_of_direct_absorption_at_1_per_μm_eV": 1.43, "onset_above_band_gap_eV": 0.47, "onset_of_direct_absorption_at_10_per_μm_eV": 1.76, "direct_absorption_at_589_nm_per_μm": 26, "efficiency_of_an_ideal_solar_cell_0.5_μm_thick_by_direct_absorption_percent": 19.3}, "structure": {"cell": {"a": 9.218}, "sites": [["Cs", "4a", 0, 0, 0], ["Cs", "8c", 0.25, 0.25, 0.25], ["Bi", "4b", 0.5, 0.5, 0.5]], "relaxed_in": "r²SCAN+rVV10", "starting_structure": "a calculated one from the Materials Project"}, "ground_state": {"method": "r²SCAN+rVV10", "program": "dft", "energy_above_hull_meV_per_atom": 0, "magnetic_order": "none"}, "notes_on_the_results": {"notes": ["Every transition is moved up by 0.04 eV, which makes the least direct gap 1.40 eV, as in HSE06. The band gap in HSE06 is 0.96 eV, and without phonons nothing is absorbed between the two.", "The transition across r²SCAN+rVV10's least direct gap, at Γ, is allowed: its Kane energy 2|p|²/m is 5.97 eV, as a mean over polarisations. That is summed over the 3 transitions within about 0.03 eV of the lowest.", "Up to 8 eV, the mean ε₂, smoothed, has peaks of 15 at 2.7 eV and 1.6 at 6.8 eV.", "Light of 589 nm lies above the direct gap, so the index there is the real part of a complex one, which we haven't tested and which can change fast with the wavelength. The index rises by 0.0180 from 656 to 486 nm, for an Abbe number of 138.7, which doesn't count, since the crystal absorbs at or near those wavelengths.", "Sunlight (AM1.5G) offers 50.6 mA/cm² above the band gap of 0.96 eV, of which a film 500 nm thick on a mirror, with no reflection at its front, absorbs 31.8 by direct transitions. With only the radiative loss of a perfect absorber with that gap, a film's efficiency would be 19.3%. With so indirect a gap a real film also absorbs with a phonon's help, as silicon does, and could be far more efficient.", "Spin–orbit coupling, which is left out, narrows the least direct gap by 0.43 eV, and may move the onsets by as much. A solar cell's efficiency could be far from this one.", "The remaining notes are on the crystal's structure and ground state.", "Learned potentials relaxed some other structures of this formula and put them higher, and DFT didn't calculate them, so one may still be lower."]}, "run_times": {"this_property": ["HSE06 single point (4 atoms, 4×4×4 k-mesh): 8 s on 16 vCPUs (AMD EPYC).", "r²SCAN+rVV10 single point with independent-particle optics, 2 runs (4 atoms, 6×6×6 k-mesh): 10 s (1 k-point for the optics, 9 empty bands) and 34 s (33 empty bands) on 4 vCPUs (AMD EPYC).", "Together these used 5.1 vCPU-minutes."]}}